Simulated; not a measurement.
{"material": "amorphous Si₇₅B₁₃Al₁₂ oxynitride with 16% N", "family": "silicate glasses and oxynitrides", "design": {"base": "Si", "second": "Al", "second_percent": 12, "third": "B", "third_percent": 13, "fourth": null, "fourth_percent": 0, "nitrogen": 16}, "nominal_atomic_percent": {"Al": 4.39, "B": 4.75, "N": 10.15, "O": 53.3, "Si": 27.41}, "method": "One cell of this glass, which learned potentials quenched from the melt and DFT then relaxed. One cell's values scatter about the glass's. Springs kept the hot anions from pairing. So fast a quench leaves more disorder than a real glass has, and the composition may really crystallise or unmix. VASP then calculated the cells in r²SCAN+rVV10 at one k-point, without spin. A cell counts as relaxed if no force is over 0.15 eV/Å. A learned potential proposes how the ions follow a strain or a field, and directions in which it slides are pinned. That can leave one cell's modulus a fifth too high. The moduli are Voigt's averages, an upper bound. Neighbours are counted within 1.32 times the cation's usual distance to its three nearest anions, and their means are over the cations. The mean bond length averages each kind of bond's median. The formation energy is from the elements' crystals and molecules, whose runs had their own cutoff and k-meshes, with no correction. The electrons' responses are plain r²SCAN's. The spectrum is of independent electrons on a finer mesh, with the empty bands raised by HSE06's shift. Tauc's line is fitted where α is 30,000 to 200,000 per cm, and no gap is given where it ends well below the cells' lowest transitions. The index is at 633 nm, from ε∞ in a finite field, with that spectrum's dispersion.", "check_against_measurements": {"summary": "Against measurements on dense films and bulk glasses of oxides and oxynitrides, this method's mean error, and its root-mean-square error in a change, were: density 1% low and 5% (45 cases); Young's modulus 18% low and 21% (29 cases); index 1% high and 3% (34 cases); dielectric constant κ 3% low and 37% (76 cases); Tauc gap 13% low and 23% (31 cases, and 1 with no value). Over amorphous materials of all sorts, they were 1% high and 2% for 50 bond lengths, and 1% high and 13% for 53 coordination numbers. No formation energy or thermal conductivity was compared.", "properties": {"density": {"bar": "met", "least_change_taken_as_resolved": "12%"}, "Young's modulus": {"bar": "missed, with an error in a change of 21% (23% among films), against a bar of 11% and 64% for predicting no change", "least_change_taken_as_resolved": "26%"}, "refractive index": {"bar": "missed, with an error in a change of 4.1% among films, against a bar of 3.5% and 19% for predicting no change", "least_change_taken_as_resolved": "7%"}, "dielectric constant κ": {"bar": "missed, with an error in a change of 37% (45% among films), against a bar of 15% and 90% for predicting no change", "least_change_taken_as_resolved": "57%"}, "Tauc gap": {"bar": "missed, with an error in a change of 23%, against a bar of 9% and 39% for predicting no change", "least_change_taken_as_resolved": "26%"}, "mean bond length": {"bar": "missed, with an error in a change of 2.7% among films, against a bar of 2% and 22% for predicting no change", "least_change_taken_as_resolved": "4%"}, "mean coordination number": {"bar": "missed, with an error in a change of 13% (15% among films), against a bar of 10% and 69% for predicting no change", "least_change_taken_as_resolved": "17%"}}}, "caution": "Some of these results are doubtful; see the notes after them.", "atoms_in_the_cell": {"Al": 5, "B": 5, "N": 10, "O": 54, "Si": 27}, "density_g_per_cm3": 2.275, "youngs_modulus_gpa": 75.871, "mean_coordination": 3.865, "mean_bond_length_angstrom": 1.634, "formation_energy_ev_per_atom": -2.597, "static_dielectric_constant": 4.343, "refractive_index": 1.534, "tauc_gap_ev": 6.445, "bulk_modulus_gpa": 43.441, "shear_modulus_gpa": 31.38, "electronic_dielectric_constant": 2.322, "hse06_gap_between_levels_at_gamma_ev": 5.7, "failures": [], "structure_from_the_learned_potential": {"cubic_cell_side_angstrom": 11.284, "positions_angstrom": {"Al": [[8.539, 1.528, 7.708], [6.04, 10.723, 3.272], [0.657, 2.136, 3.759], [4.269, 6.351, 8.869], [2.618, 8.53, 6.994]], "B": [[10.634, 8.38, 4.388], [8.402, 4.952, 10.067], [9.021, 8.292, 7.377], [5.488, 3.853, 2.629], [5.892, 0.154, 7.885]], "N": [[8.531, 9.475, 6.707], [11.192, 3.184, 2.468], [8.029, 8.529, 0.57], [10.423, 8.034, 7.776], [9.363, 0.796, 6.035], [9.341, 1.741, 9.388], [8.985, 3.485, 1.359], [10.076, 0.974, 0.772], [11.194, 7.864, 3.12], [8.219, 6.376, 10.197]], "O": [[1.186, 7.596, 9.516], [4.503, 10.193, 3.81], [4.803, 0.19, 8.686], [3.523, 6.891, 10.342], [8.493, 10.658, 10.307], [0.005, 3.109, 8.177], [4.716, 1.483, 10.936], [4.195, 3.214, 5.933], [11.148, 0.632, 3.296], [6.229, 8.247, 5.759], [6.234, 3.416, 1.563], [1.68, 7.836, 0.904], [9.907, 6.553, 1.062], [3.66, 5.039, 7.986], [6.908, 8.682, 9.457], [4.787, 2.966, 3.383], [10.155, 8.318, 10.437], [1.436, 7.401, 6.547], [8.903, 2.952, 4.092], [11.091, 5.35, 6.744], [4.123, 7.661, 7.561], [5.456, 5.209, 2.868], [7.403, 1.574, 0.123], [2.315, 2.302, 4.155], [5.873, 0.684, 2.077], [2.749, 9.448, 10.406], [10.297, 9.698, 4.657], [3.143, 4.849, 4.004], [8.74, 3.073, 6.833], [3.732, 2.563, 8.539], [2.445, 0.629, 9.693], [2.415, 9.999, 7.791], [9.083, 10.319, 2.362], [5.973, 6.244, 8.79], [9.534, 4.509, 9.483], [8.619, 7.711, 3.06], [10.36, 7.393, 5.297], [7.429, 4.079, 10.533], [0.288, 10.032, 1.498], [4.858, 6.163, 5.348], [6.104, 10.516, 11.194], [11.077, 2.915, 5.46], [1.933, 3.665, 6.695], [4.044, 7.415, 3.207], [11.192, 3.11, 10.875], [3.574, 8.526, 5.43], [6.628, 9.297, 2.597], [2.172, 9.228, 3.152], [9.735, 5.365, 3.382], [6.948, 0.958, 8.014], [7.437, 10.535, 4.788], [8.089, 7.32, 7.643], [5.82, 10.442, 6.932], [0.393, 10.096, 9.351]], "Si": [[2.328, 7.894, 10.676], [8.964, 0.833, 10.743], [1.021, 8.719, 2.112], [3.545, 3.288, 4.422], [10.35, 3.101, 9.472], [7.505, 3.246, 0.621], [10.487, 11.125, 2.041], [8.109, 8.989, 2.19], [9.107, 7.383, 11.208], [4.341, 5.93, 3.809], [5.899, 0.728, 0.487], [0.367, 3.838, 6.794], [6.933, 9.641, 6.124], [9.43, 2.425, 5.538], [4.824, 7.57, 6.083], [3.603, 8.892, 3.776], [10.516, 2.65, 0.996], [11.164, 8.541, 9.227], [3.431, 3.624, 7.335], [2.009, 10.402, 9.299], [3.928, 1.274, 9.484], [9.154, 10.528, 5.489], [7.247, 7.13, 9.022], [7.335, 9.582, 10.722], [9.653, 3.82, 2.914], [11.192, 6.979, 6.641], [9.914, 6.799, 2.666]]}}, "structure_relaxed_by_dft": {"cubic_cell_side_angstrom": 11.252, "positions_angstrom": {"Al": [[8.501, 1.547, 7.683], [6.054, 10.7, 3.302], [0.652, 2.119, 3.747], [4.261, 6.329, 8.846], [2.614, 8.52, 6.974]], "B": [[10.607, 8.357, 4.384], [8.396, 4.931, 10.015], [8.999, 8.268, 7.353], [5.471, 3.85, 2.598], [5.868, 0.151, 7.879]], "N": [[8.508, 9.46, 6.699], [11.164, 3.168, 2.456], [7.976, 8.483, 0.573], [10.396, 8.012, 7.759], [9.339, 0.813, 6.035], [9.323, 1.732, 9.353], [8.963, 3.473, 1.338], [10.037, 0.961, 0.764], [11.163, 7.839, 3.119], [8.199, 6.352, 10.154]], "O": [[1.182, 7.578, 9.491], [4.497, 10.197, 3.823], [4.787, 0.185, 8.696], [3.522, 6.863, 10.322], [8.444, 10.618, 10.266], [0.023, 3.076, 8.135], [4.702, 1.494, 10.931], [4.209, 3.208, 5.902], [11.088, 0.625, 3.294], [6.217, 8.223, 5.735], [6.207, 3.418, 1.526], [1.677, 7.806, 0.911], [9.875, 6.524, 1.062], [3.629, 5.032, 7.959], [6.871, 8.643, 9.419], [4.769, 2.959, 3.349], [10.118, 8.314, 10.422], [1.437, 7.392, 6.517], [8.865, 2.926, 4.063], [11.073, 5.328, 6.73], [4.111, 7.643, 7.549], [5.448, 5.206, 2.85], [7.381, 1.563, 0.107], [2.31, 2.285, 4.142], [5.909, 0.689, 2.097], [2.741, 9.425, 10.38], [10.279, 9.677, 4.662], [3.125, 4.843, 3.98], [8.71, 3.093, 6.81], [3.739, 2.558, 8.51], [2.429, 0.647, 9.687], [2.406, 9.992, 7.766], [9.033, 10.278, 2.359], [5.96, 6.196, 8.734], [9.543, 4.499, 9.45], [8.591, 7.673, 3.065], [10.319, 7.37, 5.29], [7.425, 4.046, 10.462], [0.272, 9.997, 1.484], [4.846, 6.141, 5.332], [6.067, 10.478, 11.175], [11.044, 2.917, 5.423], [1.943, 3.638, 6.647], [4.035, 7.414, 3.2], [11.188, 3.084, 10.837], [3.569, 8.514, 5.419], [6.585, 9.252, 2.618], [2.161, 9.224, 3.149], [9.711, 5.336, 3.388], [6.922, 0.961, 7.992], [7.409, 10.53, 4.78], [8.069, 7.291, 7.602], [5.79, 10.403, 6.928], [0.384, 10.083, 9.334]], "Si": [[2.327, 7.868, 10.655], [8.937, 0.819, 10.698], [1.014, 8.695, 2.111], [3.535, 3.28, 4.397], [10.344, 3.081, 9.437], [7.484, 3.238, 0.597], [10.435, 11.087, 2.033], [8.062, 8.942, 2.194], [9.075, 7.357, 11.176], [4.331, 5.924, 3.791], [5.886, 0.726, 0.506], [0.379, 3.817, 6.759], [6.912, 9.618, 6.115], [9.394, 2.431, 5.517], [4.814, 7.546, 6.069], [3.596, 8.895, 3.77], [10.498, 2.634, 0.987], [11.125, 8.525, 9.209], [3.436, 3.614, 7.301], [2.0, 10.388, 9.279], [3.916, 1.283, 9.479], [9.142, 10.514, 5.49], [7.225, 7.094, 8.976], [7.29, 9.539, 10.692], [9.627, 3.801, 2.895], [11.162, 6.955, 6.626], [9.889, 6.767, 2.668]]}}, "notes_on_the_results": {"known_limit": "Over the 6 cells of amorphous Si₇₅B₁₃Al₁₂ oxynitride with 16% N, 2 of the 28 B atoms have only two neighbours. The learned potential's fast quench often leaves such atoms, so boron's coordination here, and the properties that depend on it, needn't be a real glass's."}, "run_times": ["melt and quench on the learned potential PET-MAD-S 1.6 (with VASP's single points, to correct its pressure), 6 runs (99 to 101 atoms): 3,178 to 6,592 s each on 4 vCPUs (AMD EPYC, Intel Xeon).", "r²SCAN+rVV10 relaxation in VASP, 6 runs (99 to 101 atoms): 272 to 423 s each on 16 vCPUs (AMD EPYC, Intel Xeon).", "r²SCAN response to a field in VASP, 4 runs (99 to 101 atoms): 1,083 to 1,813 s each on 16 vCPUs (AMD EPYC).", "r²SCAN response to a field in VASP (again, by damped steps, as the Born charges had missed their sum rule), 3 runs (99 to 101 atoms): 1,063 to 1,658 s each on 16 vCPUs (AMD EPYC, Intel Xeon).", "r²SCAN+rVV10 force constants in VASP, 4 runs (99 to 101 atoms): 522 to 909 s each on 16 vCPUs (AMD EPYC, Intel Xeon).", "r²SCAN+rVV10 elastic constants in VASP, 6 runs (99 to 101 atoms): 687 to 1,171 s each on 16 vCPUs (AMD EPYC, Intel Xeon).", "HSE06 levels in VASP, 4 runs (99 to 101 atoms): 132 to 176 s each on 16 vCPUs (AMD EPYC, Intel Xeon).", "r²SCAN optical spectrum in VASP, 4 runs (99 to 101 atoms): 367 to 577 s each on 16 vCPUs (AMD EPYC, Intel Xeon)."]}